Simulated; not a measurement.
{"formula": "W2OsB2", "space_group": "Pnnm", "property": "relaxed structure and formation energy", "method": {"name": "r²SCAN", "program": "our DFT code", "known_error": "On alloys and other crystals with few anions or none in our tests, it missed measured formation enthalpies by 0.05 eV per atom and volumes by 1.5% on average. Its competing phases and elements may have used one too. Put on one zero, their energies agreed within 0.13 meV per atom in nine of ten, but about one magnetic run in fifty ended in another state."}, "notes": ["A learned potential took the relaxation's first steps, and DFT finished it. No distortion of lower symmetry was looked for, except any that an order of spins or orbitals brings, so the crystal may be unstable against one.", "The values with spin–orbit coupling rest on a further run, with no atom moved. All the others leave it out. In our tests on six compounds, our DFT code and VASP differed by 0.01 eV per atom on average in the coupling's effect on the formation energy.", "The hull is built from a list of measured and predicted phases of these elements, in the same method. Most of those were relaxed by a learned potential and then loosely by DFT, which in a few left the potential's cell as it was.", "In our tests the cohesive energies of 22 transition metals missed by 0.4 eV per atom on average, and a compound carries its elements' errors in proportion.", "The states at the Fermi level are averaged over about 0.1 eV.", "A label such as W1 counts that element's sites, in the structure's order.", "The formation energy is relative to bcc W, hcp Os and α-rhombohedral B."], "caution": "Some of these results are doubtful; see the notes after them.", "values": {"formation_energy_eV_per_atom": -0.27, "energy_above_hull_meV_per_atom": 35, "cohesive_energy_eV_per_atom": 7.56, "band_gap_eV": 0.0, "states_at_fermi_level_per_eV_per_atom": 0.48, "unenhanced_sommerfeld_coefficient_mJ_per_K2_per_mol_of_atoms": 1.12, "density_g_per_cm3": 17.25, "volume_Å3_per_atom": 11.16, "magnetic_order": "none", "formation_energy_with_spin_orbit_eV_per_atom": -0.25, "band_gap_with_spin_orbit_eV": 0.0, "states_at_fermi_level_with_spin_orbit_per_eV_per_atom": 0.48, "dimensions_of_bonding": 3, "is_polar": false, "nearest_neighbours_Å": {"B–B": 1.86, "Os–B": 2.18, "W–B": 2.29}, "neighbours": {"W1": "7 B at 2.31 to 2.60 Å, 3 Os (2 at 2.80 and 1 at 2.84 Å) and 7 W at 2.83 to 3.16 Å", "W2": "5 B (4 at 2.29 and 1 at 2.72 Å), 5 Os (4 at 2.81 and 1 at 2.90 Å) and 6 W at 2.83 to 3.16 Å", "Os": "3 B (2 at 2.18 and 1 at 2.45 Å, the nearest two 89° apart), 3 Os (1 at 2.72 and 2 at 3.07 Å) and 8 W at 2.80 to 2.90 Å", "B1": "1 B at 1.86 Å, 2 Os at 2.18 Å and 6 W (4 at 2.29 to 2.32 and 2 at 2.60 to 2.72 Å)", "B2": "2 B at 1.86 and 1.90 Å (116° apart), 6 W (2 at 2.29, 2 at 2.31 and 2 at 2.33 Å) and 1 Os at 2.45 Å"}, "lowest_mixture_of_other_formulas": [{"formula": "WB", "space_group": "I4_1/amd", "share_of_atoms": 0.75, "formation_energy_eV_per_atom": -0.379, "structure_is_from": "the Materials Project"}, {"formula": "WOs7", "space_group": "P-6m2", "share_of_atoms": 0.2, "formation_energy_eV_per_atom": -0.038, "structure_is_from": "our own calculations"}, {"formula": "OsB", "space_group": "P-6m2", "share_of_atoms": 0.05, "formation_energy_eV_per_atom": -0.264, "structure_is_from": "the Materials Project"}], "energy_above_that_mixture_meV_per_atom": 35}, "structure": {"cell": {"a": 7.547, "b": 9.638, "c": 3.068}, "sites": [["W", "4g", 0.0736, 0.1397, 0], ["W", "4g", 0.308, 0.8685, 0], ["Os", "4g", 0.1185, 0.6065, 0], ["B", "4g", 0.3767, 0.2674, 0], ["B", "4g", 0.3848, 0.4605, 0]], "relaxed_in": "r²SCAN", "before_relaxation": {"source": "a calculated one from the Materials Project", "space_group": "Pnnm", "cell": {"a": 7.599, "b": 9.666, "c": 3.093}, "sites": [["W", "4g", 0.0725, 0.1399, 0], ["W", "4g", 0.3088, 0.8698, 0], ["Os", "4g", 0.1191, 0.6076, 0], ["B", "4g", 0.3743, 0.2685, 0], ["B", "4g", 0.3834, 0.4614, 0]]}}, "notes_on_the_results": {"notes": ["Learned potentials relaxed some other structures of this formula and put them higher, and DFT didn't calculate them, so one may still be lower. The nearest is in space group Immm, and is estimated to lie about 45 meV per atom higher.", "The relaxed crystal is itself among the listed phases, one from the Materials Project, and the Materials Project or the COD lists a sample in its space group.", "No lower state came from starting with parallel or opposed spins."]}, "run_times": {"relaxation_and_ground_state": ["Our DFT code, r²SCAN single point, 2 runs (20 atoms): 15 s (144 k-points, light settings) and 27 s (48 k-points, spin-polarised) on 4 vCPUs (AMD EPYC).", "Our DFT code, r²SCAN single point, 9 runs: from 8 s (20 atoms, 144 k-points, spin-polarised, light settings) to 37 s (40 atoms, 72 k-points, spin-polarised, light settings) on 16 vCPUs (AMD EPYC), summing to 2.6 min.", "Our DFT code, r²SCAN relaxation (20 atoms, 168 k-points, 5 steps): 16 s on 16 vCPUs (AMD EPYC).", "Our DFT code, r²SCAN single point with band energies (20 atoms, 216 k-points, bands at 198 k-points): 27 s on 16 vCPUs (AMD EPYC).", "Our DFT code, r²SCAN single point with density of states (20 atoms, 108 k-points, 864-point k-mesh for the density of states): 16 s on 16 vCPUs (AMD EPYC).", "Our DFT code, r²SCAN+SOC single point with density of states (20 atoms, 108 k-points, 864-point k-mesh for the density of states): 57 s on 16 vCPUs (AMD EPYC).", "Together these used 75 vCPU-minutes."]}}